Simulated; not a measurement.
{"formula": "FePdAl2", "space_group": "P4/mmm", "property": "optical response and colour of a metal", "method": {"name": "r²SCAN", "program": "dft", "known_error": "In our tests on 21 metals, its reflectance near 633 nm missed the measured one by 4 percentage points in the median, but by 19 to 28 in copper, TiN and AuAl₂, and in an earlier test by 38 in VN."}, "notes": ["The spectrum is that of independent particles, without local fields or spin–orbit coupling. The free electrons' damping isn't calculated, but taken as 0.1 eV. The transitions between bands are smeared by 0.1 eV, and their lifetimes, which would smooth peaks and dips, are left out.", "A reflectance is a flat surface's at normal incidence, and the colour is that of its mirror reflection in daylight. They and ε are means over polarisations. The film is free-standing and has that mean ε, and the sunlight is AM1.5G. The sphere is far smaller than the wavelength, and a value for a range is a mean over photon energy.", "These are the figures of the magnetic order that is given, and can change much with that order. The plasma energy and colour can be far off if the moments are false.", "The lowest plasmon is taken as the first energy at which ε₁ rises through zero with an ε₂ under 2, or under 5 if that zero is sharp. The strongest peak of energy loss can lie far higher. Over 8 eV ε₁ often grazes zero, so the plasmon can be many eV wide, and another zero could have counted. Its energy hasn't been tested against measurement.", "The remaining notes are on the crystal's structure and ground state.", "r²SCAN puts the magnetic metals Cr, Fe and Co too low in energy beside many of their compounds, so one that has been made can seem unstable, most of all where that element is among its competing phases.", "r²SCAN can give a metal moments that are too large, or that the real one lacks, and can choose the wrong order."], "caution": "The crystal's structure or ground state is in some doubt; see the notes after the results.", "values": {"unscreened_plasma_energy_of_free_electrons_eV": 3.98, "least_unscreened_plasma_energy_over_polarisations_eV": 2.41, "polarisation_of_plasmon_and_onset": "across c", "lowest_plasmon_eV": 18.98, "interband_onset_eV": null, "reflectance_percent": {"450 nm": 49, "550 nm": 52, "633 nm": 49, "650 nm": 49}, "permittivity_at_633_nm": {"ε1": 6.1, "ε2": 20}, "interband_ε2": {"0.5 eV": 31, "0.75 eV": 22, "1 eV": 21, "1.25 eV": 18, "1.5 eV": 17, "2 eV": 20, "3 eV": 9.4, "5 eV": 9.9}, "colour_CIELAB": {"L*": 77, "a*": -3, "b*": 2, "C*": 4}, "sunlight_absorbed_by_an_opaque_piece_percent": 48, "daylight_through_a_10_nm_film_percent": 23, "width_of_hyperbolic_range_eV": 0.0, "absorption_of_a_small_sphere_in_water_um2_per_um3": {"400 to 700 nm": 17, "700 to 1350 nm": 6.4}, "mean_interband_ε2_from_800_to_2500_nm": 21}, "structure": {"cell": {"a": 2.936, "c": 6.029}, "sites": [["Fe", "1a", 0, 0, 0], ["Pd", "1b", 0, 0, 0.5], ["Al", "2h", 0.5, 0.5, 0.2244]], "relaxed_in": "r²SCAN", "starting_structure": "a calculated one from the Open Quantum Materials Database"}, "ground_state": {"method": "r²SCAN", "program": "dft", "energy_above_hull_meV_per_atom": 10, "magnetic_order": "antiferromagnetic"}, "notes_on_the_results": {"notes": ["The free electrons' plasma energy is 3.98 eV (4.6 across c and 2.4 along c). The plasmon is given for light polarised across c, where the crystal conducts best. That polarisation's ε₁ first rises through zero at 0.98 eV, but with an ε₂ of 22 that is too damped to count as a plasmon. The lowest zero that is sharp, or has little loss, is the plasmon at 18.98 eV.", "Up to 8 eV, the mean ε₂ of the transitions between bands has local peaks of 20 at 2.1 eV and 9.9 at 5.0 eV. For light polarised across c, the ε₂ of the transitions between bands is already over 1 at 0.3 eV, the lowest energy that is looked at, so no onset is given. A clear window, in which it stays under 1 just above the plasmon, is looked for only where the plasmon lies under 5 eV.", "At 633 nm, depending on the polarisation, it reflects 47% across c and 53% along c, a contrast of 6 points.", "The absorption of a small sphere of it in water has no strong, clear peak between 0.5 and 5 eV, but rises to 41 μm² per μm³ by 5 eV. The sphere's plasmon needs ε₁ near −3.5 and a small ε₂.", "From 2.95 eV to 3.71 eV, ε₁ is negative for one polarisation and positive for another, and that is the widest of several such stretches. But to count as hyperbolic it has to be larger in size than ε₂ in both, and no such range is 0.05 eV wide. Within that stretch it comes nearest at 3.12 eV, where ε is 1.5 + 7.3i across c and −2.1 + 11i along c.", "The remaining notes are on the crystal's structure and ground state.", "Learned potentials relaxed some other structures of this formula and put them higher, and DFT didn't calculate them, so one may still be lower."]}, "run_times": {"this_property": ["r²SCAN single point with independent-particle optics (8 atoms, 810 k-points, 54 empty bands, k·p interpolation between the k-points, spin-polarised): 25 min on 4 vCPUs (AMD EPYC)."]}}